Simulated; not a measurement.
{"formula": "K3NpO4(OH)2", "space_group": "Pccn", "property": "elastic stiffness", "method": {"name": "r²SCAN, from the stresses under strains of about 1% with the atoms relaxed, at 0 K", "program": "dft", "known_error": "In our tests of r²SCAN on semiconductors and insulators without moments, the bulk modulus was typically 6% from the measured one (167 crystals), and the shear modulus 4%, mostly too high (57)."}, "notes": ["The constants are the independent ones, in Voigt's notation, with x along a and y in the plane of a and b.", "The first three moduli are a polycrystal's, as Hill's means of Reuss's and Voigt's bounds, and they give the sound speeds and the Debye temperature. The hydrostatic bulk modulus is a single crystal's, in the limit of zero pressure. The minimum conductivity is Cahill's estimate of what vibrations alone would carry in the same solid fully disordered, at high temperature, and isn't the crystal's.", "An elastically stable crystal can still have unstable vibrations.", "The values leave out spin–orbit coupling.", "The remaining notes are on the crystal's structure and ground state.", "Where empty 5f levels set the gap, that in r²SCAN can be far narrower than a hybrid functional's, and we haven't tested it against measurement.", "With spin–orbit coupling a gap in r²SCAN is usually too narrow, so it needn't be nearer the real one than the gap without."], "caution": "The crystal's structure or ground state is in some doubt; see the notes after the results.", "structure": {"cell": {"a": 9.95, "b": 10.878, "c": 6.636}, "sites": [["K", "4c", 0.25, 0.25, 0.0901], ["K", "8e", 0.0866, 0.6563, 0.0082], ["Np", "4a", 0, 0, 0], ["O", "8e", 0.0609, 0.1392, 0.853], ["O", "8e", 0.1225, 0.0615, 0.281], ["O", "8e", 0.1455, 0.5972, 0.4011], ["H", "8e", 0.2084, 0.0206, 0.2979]], "relaxed_in": "r²SCAN", "starting_structure": "a calculated one from the Materials Project"}, "values": {"bulk_modulus_GPa": 35.7, "shear_modulus_GPa": 18.6, "young_modulus_GPa": 47.6, "poisson_ratio": 0.28, "elastically_stable": true, "elastic_constants_GPa": {"C11": 67.8, "C12": 24.3, "C13": 16.7, "C22": 74.8, "C23": 19.2, "C33": 60.7, "C44": 13.3, "C55": 13.7, "C66": 21.7}, "density_g_per_cm3": 4.18, "hydrostatic_bulk_modulus_GPa": 35.4, "bulk_modulus_bounds_GPa": [35.4, 36.0], "shear_modulus_bounds_GPa": [17.9, 19.3], "universal_anisotropy_index": 0.39, "bulk_over_shear_modulus": 1.92, "young_moduli_along_x_y_z_GPa": [57.9, 63.0, 53.9], "linear_compressibilities_along_x_y_z_per_TPa": [9.25, 7.39, 11.6], "longitudinal_sound_speed_km_per_s": 3.8, "transverse_sound_speed_km_per_s": 2.11, "mean_sound_speed_km_per_s": 2.35, "debye_temperature_K": 284, "minimum_lattice_thermal_conductivity_W_per_m_K": 0.73}, "ground_state": {"method": "r²SCAN", "program": "dft", "energy_above_hull_meV_per_atom": 0, "magnetic_order": "none"}, "notes_on_the_results": {"notes": ["The remaining notes are on the crystal's structure and ground state.", "The ground state's band edges weren't searched for again with spin–orbit coupling, so its gap with that may be too wide."]}, "run_times": {"this_property": ["r²SCAN relaxation in a fixed cell for the elastic constants, 7 runs (48 atoms, 24 k-points): from 46 s (4 steps) to 2.5 min (8 steps) on 16 vCPUs (AMD EPYC), summing to 13 min."]}}